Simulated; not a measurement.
{"formula": "Tm2O3", "space_group": "C2/m", "property": "band gap under pressure", "method": {"name": "r²SCAN, from cells of slightly less and more volume with the shape and atoms relaxed, at 0 K", "program": "our DFT code", "known_error": "In our tests of r²SCAN on nine mostly stiff crystals without moments, the gap's dE/d ln V was on average 1.0 eV from the measured one and its dE/dP 7 meV per GPa, though a soft crystal's error per GPa can be many times that; none of those tests used our PAW files with 4f in the core."}, "notes": ["With 4f held in the core, the band edges are those of the other electrons, and the real crystal may have a 4f level between them.", "The remaining notes are on the crystal's structure and ground state.", "Tm is calculated as trivalent, with its 4f electrons held in the core, so their moment and levels are left out. Its PAW file is pslibrary's, regenerated with an added f projector that was set by agreement with VASP.", "Tm's empty 4f level may really lie below the conduction band, and narrow the gap.", "The gap in r²SCAN is usually too narrow, unless a real 4f level lies inside it."], "caution": "Some of these results are doubtful; see the notes after them.", "structure": {"cell": {"a": 13.711, "b": 3.404, "c": 8.428, "beta": 100.17}, "sites": [["Tm", "4i", 0.1352, 0, 0.4866], ["Tm", "4i", 0.191, 0, 0.1372], ["Tm", "4i", 0.4673, 0, 0.1861], ["O", "2a", 0, 0, 0], ["O", "4i", 0.0297, 0, 0.6568], ["O", "4i", 0.2928, 0, 0.3772], ["O", "4i", 0.3255, 0, 0.0311], ["O", "4i", 0.3726, 0, 0.7184]], "relaxed_in": "r²SCAN", "starting_structure": "a calculated one from the Open Quantum Materials Database"}, "values": {"gap_slope_with_pressure_meV_per_GPa": 9.5, "gap_slope_with_log_volume_eV": -1.61, "least_direct_gap_slope_with_log_volume_eV": null, "hydrostatic_bulk_modulus_GPa": 170}, "measured": ["Measured: bulk modulus 169 GPa (powder, pressure-volume equation of state)."], "ground_state": {"method": "r²SCAN", "program": "our DFT code", "energy_above_hull_meV_per_atom": 38, "band_gap_eV": 4.77, "magnetic_order_without_4f_moments": "none"}, "notes_on_the_results": {"notes": ["With 2% less and more volume (steps of 0.02 in ln V), and the shape and atoms relaxed, the pressure changes by +3.53 and −3.26 GPa, which is a bulk modulus of 170 GPa. Each 1% of volume changes a by 0.48%, b by 0.25% and c by 0.30%, and the angles too.", "The r²SCAN gap changes by +33 meV when squeezed and by −31 meV when stretched, so dE/d ln V is −1.61 eV and dE/dP is 9.5 meV per GPa.", "The least direct gap changes by +46 meV when squeezed and by −87 meV when stretched. Those make no single slope. The squeezed side alone gives a dE/d ln V of −2.28 eV and the stretched side −4.37, and neither counts as a result.", "The remaining notes are on the crystal's structure and ground state.", "The crystal lies 38 meV per atom above another structure of this formula, a measured one (COD 1520870) in space group Ia-3."]}, "run_times": {"this_property": ["Our DFT code, r²SCAN relaxation in a fixed cell, 9 runs (15 atoms, 240 k-points): from 10 s to 36 s (both of those: 4 steps) on 16 vCPUs, summing to 3.4 min.", "Our DFT code, r²SCAN single point with band energies, 3 runs (15 atoms, 60 k-points, bands at 56 k-points): 19 to 24 s each on 4 vCPUs (Intel Xeon), summing to 62 s.", "Together these used 59 vCPU-minutes."]}}